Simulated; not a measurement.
{"formula": "Mn4SnSe8", "space_group": "R-3m", "property": "relaxed structure and formation energy", "method": {"name": "r²SCAN", "program": "dft", "known_error": "On magnetic metals in our tests, it missed measured formation enthalpies by 0.08 eV per atom and volumes by 2% on average. Its competing phases and elements may have used any of our builds. Put on one zero, their energies agreed within 0.13 meV per atom in nine of ten, but about one magnetic run in fifty ended in another state."}, "notes": ["A learned potential took the relaxation's first steps, and DFT finished it. No distortion of lower symmetry was looked for, except any that an order of spins or orbitals brings, so the crystal may be unstable against one.", "The values with spin–orbit coupling rest on a further run, with no atom moved and the spins started along c. All the others leave it out.", "The hull is built from a list of measured and predicted phases of these elements, in the same method. Most of those were relaxed by a learned potential and then loosely by DFT, which in a few left the potential's cell as it was.", "In our tests the cohesive energies of 22 transition metals missed by 0.4 eV per atom on average, and a compound carries its elements' errors in proportion.", "The states at the Fermi level are averaged over about 0.1 eV.", "A label such as Mn1 counts that element's sites, in the structure's order.", "Our list of phases has no other structure of this formula, so none was compared.", "Without a U, r²SCAN can turn an insulating sulfide or selenide with moments into a metal, as r²SCAN did GaV₄S₈ in our tests, though most such metals had no gap in HSE06 either.", "r²SCAN can give a metal moments that are too large, or that the real one lacks, and can choose the wrong order."], "values": {"formation_energy_eV_per_atom": -0.652, "energy_above_hull_meV_per_atom": 47, "cohesive_energy_eV_per_atom": 3.45, "band_gap_eV": 0.0, "states_at_fermi_level_per_eV_per_atom": 0.44, "unenhanced_sommerfeld_coefficient_mJ_per_K2_per_mol_of_atoms": 1.03, "density_g_per_cm3": 5.13, "volume_Å3_per_atom": 24.15, "magnetic_order": "ferromagnetic", "kind_of_order_is_decided_in_this_method": true, "net_moment_μB_per_formula_unit": 14.05, "formation_energy_with_spin_orbit_eV_per_atom": -0.65, "band_gap_with_spin_orbit_eV": 0.0, "states_at_fermi_level_with_spin_orbit_per_eV_per_atom": 0.44, "dimensions_of_bonding": 3, "is_polar": false, "nearest_neighbours_Å": {"Mn–Se": 2.52, "Sn–Se": 2.85}, "neighbours": {"Mn1": "6 Se at 2.57 Å [MnSe₆ octahedron]", "Mn2": "6 Se (2 at 2.52 and 4 at 2.55 Å) [MnSe₆ octahedron]", "Sn": "6 Se at 2.85 Å [SnSe₆ octahedron, angles 79 to 101°]", "Se1": "3 Mn at 2.52 Å", "Se2": "3 Mn (2 at 2.55 and 1 at 2.57 Å) and 1 Sn at 2.85 Å"}, "shortest_distances_of_other_pairs_Å": {"Mn–Mn": 3.67, "Mn–Sn": 3.97}, "lowest_mixture_of_other_formulas": [{"formula": "MnSe2", "space_group": "P-3m1", "share_of_atoms": 0.462, "formation_energy_eV_per_atom": -0.675, "structure_is_by_analogy": true}, {"formula": "MnSe", "space_group": "F-43m", "share_of_atoms": 0.308, "formation_energy_eV_per_atom": -0.94, "structure_is_from": "the Materials Project"}, {"formula": "SnSe2", "space_group": "P-3m1", "share_of_atoms": 0.231, "formation_energy_eV_per_atom": -0.426, "structure_is_from": "the Materials Project"}], "energy_above_that_mixture_meV_per_atom": 47}, "structure": {"cell": {"a": 7.35, "c": 20.135}, "sites": [["Mn", "3a", 0, 0, 0], ["Mn", "9e", 0.5, 0, 0], ["Sn", "3b", 0, 0, 0.5], ["Se", "6c", 0, 0, 0.2657], ["Se", "18h", 0.165, 0.835, 0.5958]], "relaxed_in": "r²SCAN", "before_relaxation": {"source": "a calculated one from the Alexandria database", "space_group": "R-3m", "cell": {"a": 7.297, "c": 20.692}, "sites": [["Mn", "3a", 0, 0, 0], ["Mn", "9e", 0.5, 0, 0], ["Sn", "3b", 0, 0, 0.5], ["Se", "6c", 0, 0, 0.2673], ["Se", "18h", 0.1653, 0.8347, 0.5977]]}}, "notes_on_the_results": {"notes": ["Through its 6 Se, Mn1 shares edges with 6 Mn, and corners with 6 Sn. Through its 6 Se, Mn2 shares edges with 6 Mn and 2 Sn. Through its 6 Se, Sn shares edges with 6 Mn, and corners with 6 Mn.", "The formation energy is relative to antiferromagnetic δ-Mn (lower in r²SCAN than its usual form), grey Sn and trigonal Se.", "The MnSe₂ in the mixture lies 46 meV per atom below a measured form, which is in space group Pa-3 (COD 1010097).", "The MnSe in the mixture lies 40 meV per atom below its usual form, which is in space group Fm-3m (COD 1541251).", "The relaxed crystal is itself among the listed phases, one from Alexandria."]}, "run_times": {"relaxation_and_ground_state": ["The learned potential PET-OMat, first guess at the structure, which DFT may not use (13 atoms): 8 s on 4 vCPUs (AMD EPYC).", "r²SCAN single point, 4 runs (13 atoms, spin-polarised): from 9 s (50 k-points) to 29 s (128 k-points, light settings) on 4 vCPUs, summing to 91 s.", "r²SCAN single point, 10 runs (spin-polarised): from 9 s (26 atoms, 50 k-points, light settings) to 32 s (26 atoms, 196 k-points) on 16 vCPUs, summing to 3.5 min.", "r²SCAN relaxation, 2 runs (spin-polarised, 5 steps): 15 s (13 atoms, 128 k-points) and 23 s (26 atoms, 64 k-points) on 16 vCPUs (AMD EPYC).", "r²SCAN single point with band energies (13 atoms, 7×7×7 k-mesh, bands at 101 k-points, spin-polarised): 33 s on 16 vCPUs (AMD EPYC).", "r²SCAN single point with density of states (13 atoms, 4×4×4 k-mesh, 8×8×8 k-mesh for the density of states, spin-polarised): 13 s on 16 vCPUs (Intel Xeon).", "r²SCAN+SOC single point with density of states (13 atoms, 4×4×4 k-mesh, 8×8×8 k-mesh for the density of states): 2.4 min on 16 vCPUs (Intel Xeon).", "Together these used 2.1 vCPU-hours."]}}